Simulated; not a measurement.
{"formula": "VPdPt2", "space_group": "P4/mmm", "property": "relaxed structure and formation energy", "method": {"name": "r²SCAN", "program": "dft", "known_error": "On magnetic metals in our tests, it missed measured formation enthalpies by 0.08 eV per atom and volumes by 2% on average. Its competing phases and elements may have used any of our builds. Put on one zero, their energies agreed within 0.13 meV per atom in nine of ten, but about one magnetic run in fifty ended in another state."}, "notes": ["A learned potential took the relaxation's first steps, and DFT finished it. No distortion of lower symmetry was looked for, except any that an order of spins or orbitals brings, so the crystal may be unstable against one.", "The values with spin–orbit coupling rest on a further run, with no atom moved and the spins started along c. All the others leave it out.", "The hull is built from a list of measured and predicted phases of these elements, in the same method. Most of those were relaxed by a learned potential and then loosely by DFT, which in a few left the potential's cell as it was.", "In our tests the cohesive energies of 22 transition metals missed by 0.4 eV per atom on average, and a compound carries its elements' errors in proportion.", "The states at the Fermi level are averaged over about 0.1 eV.", "The formation energy is relative to bcc V, fcc Pd (ferromagnetic in r²SCAN, unlike the real metal; the moments lower that metal by about 10 meV per Pd atom) and fcc Pt.", "Our list of phases has no other structure of this formula, so none was compared.", "r²SCAN can give a metal moments that are too large, or that the real one lacks, and can choose the wrong order."], "structure": {"cell": {"a": 3.895, "c": 3.877}, "sites": [["V", "1a", 0, 0, 0], ["Pd", "1c", 0.5, 0.5, 0], ["Pt", "2e", 0, 0.5, 0.5]], "relaxed_in": "r²SCAN", "before_relaxation": {"source": "a calculated one from the Alexandria database", "space_group": "P4/mmm", "cell": {"a": 3.921, "c": 3.898}, "sites": [["V", "1a", 0, 0, 0], ["Pd", "1c", 0.5, 0.5, 0], ["Pt", "2e", 0, 0.5, 0.5]]}}, "values": {"formation_energy_eV_per_atom": -0.453, "energy_above_hull_meV_per_atom": 15, "cohesive_energy_eV_per_atom": 5.49, "band_gap_eV": 0.0, "states_at_fermi_level_per_eV_per_atom": 0.98, "unenhanced_sommerfeld_coefficient_mJ_per_K2_per_mol_of_atoms": 2.31, "density_g_per_cm3": 15.46, "volume_Å3_per_atom": 14.7, "magnetic_order": "ferromagnetic", "kind_of_order_is_decided_in_this_method": true, "net_moment_μB_per_formula_unit": 1.32, "formation_energy_with_spin_orbit_eV_per_atom": -0.444, "band_gap_with_spin_orbit_eV": 0.0, "states_at_fermi_level_with_spin_orbit_per_eV_per_atom": 0.97, "dimensions_of_bonding": 3, "is_polar": false, "nearest_neighbours_Å": {"Pd–Pt": 2.75, "V–Pt": 2.75}, "neighbours": {"V": "8 Pt at 2.75 Å and 4 Pd at 2.75 Å [cuboctahedron]", "Pd": "8 Pt at 2.75 Å and 4 V at 2.75 Å [cuboctahedron]", "Pt": "4 V at 2.75 Å, 4 Pd at 2.75 Å and 4 Pt at 2.75 Å [cuboctahedron]"}, "shortest_distances_of_other_pairs_Å": {"V–V": 3.88, "Pd–Pd": 3.88}, "lowest_mixture_of_other_formulas": [{"formula": "VPt2", "space_group": "Immm", "share_of_atoms": 0.609, "formation_energy_eV_per_atom": -0.615, "structure_is_from": "the Materials Project"}, {"formula": "VPd4Pt3", "space_group": "Immm", "share_of_atoms": 0.25, "formation_energy_eV_per_atom": -0.276, "structure_is_from": "Alexandria"}, {"formula": "VPd8", "space_group": "I4/mmm", "share_of_atoms": 0.141, "formation_energy_eV_per_atom": -0.173, "structure_is_by_analogy": true}], "energy_above_that_mixture_meV_per_atom": 15}, "run_times": {"relaxation_and_ground_state": ["The learned potential PET-OMat, first guess at the structure, which DFT may not use (4 atoms): 7 s on 4 vCPUs (Intel Xeon).", "r²SCAN single point, 12 runs: from 3 s (4 atoms, 588 k-points, light settings) to 33 s (8 atoms, 810 k-points, spin-polarised) on 4 vCPUs (AMD EPYC), summing to 2.5 min.", "r²SCAN single point, 2 runs (spin-polarised): 24 s (8 atoms, 12×12×12 k-mesh) and 26 s (16 atoms, 160 k-points, light settings) on 16 vCPUs (AMD EPYC).", "r²SCAN relaxation (4 atoms, 600 k-points, spin-polarised, 6 steps): 17 s on 4 vCPUs (AMD EPYC).", "r²SCAN relaxation, 2 runs (spin-polarised): 8 s (8 atoms, 300 k-points, 4 steps) and 27 s (4 atoms, 3,456 k-points, 5 steps) on 16 vCPUs (AMD EPYC).", "r²SCAN single point with band energies (4 atoms, 3,456 k-points, bands at 333 k-points, spin-polarised): 22 s on 16 vCPUs (AMD EPYC).", "r²SCAN single point with density of states (4 atoms, 2,304 k-points, spin-polarised): 29 s on 4 vCPUs (AMD EPYC).", "r²SCAN+SOC single point with density of states (4 atoms, 2,304 k-points): 24 s on 16 vCPUs (AMD EPYC).", "Together these used 48 vCPU-minutes."]}}